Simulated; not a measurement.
{"formula": "LaNpF6", "space_group": "Amm2", "property": "Mössbauer parameters", "of": {"nucleus": "237Np"}, "method": {"name": "r²SCAN", "program": "dft", "known_error": "In our tests its isomer shifts missed 6 measured ones by 6 mm/s on average, of a range of 92."}, "notes": ["The parameters are for atoms at rest. They are calculated with harder PAW data than usual. Velocities are for the γ ray of 59.54 keV. They are calculated without the U, on the structure and in the magnetic order that r²SCAN+U gave. The coupling is eQVzz, for the ground level's tabulated quadrupole moment Q of +3886 mb (Stone, IAEA, INDC(NDS)-0833, 2021).", "The isomer shift is against NpAl₂, from the density at the nucleus by a straight line that is fitted to the measured shifts of 6 sites. So few sites, of which only one is in a metal, make the known error itself unsure. The one of Np(VI) was missed by 16 mm/s when it was left out of the fit. We haven't compared this nucleus's calculated couplings with measured ones.", "Spin–orbit coupling is left out, which can move the gradients at and beside Np. In our tests it moved some heavy elements' by next to nothing, and Bi's in Bi₂Se₃ by over half.", "The gradients are those of the magnetic state, whose order, uneven filling of the orbitals or slight distortion can give a site a gradient or an asymmetry that the structure's symmetry forbids.", "The line was fitted to shifts from −57 to +35 mm/s, so one outside that range may be further off.", "The remaining notes are on the crystal's structure and ground state.", "The ground state's moments on neptunium are the spins alone, without the orbital moments that spin–orbit coupling brings. The real moments on neptunium, and their order, may be quite different, or they may vanish.", "With spin–orbit coupling a gap in r²SCAN+U is usually too narrow, so it needn't be nearer the real one than the gap without.", "r²SCAN+U can choose the wrong magnetic order, or give one to a crystal that really has none."], "caution": "The crystal's structure or ground state is in some doubt; see the notes after the results.", "values": {"sites": {"Np": {"isomer_shift_mm_per_s": 39, "quadrupole_coupling_mm_per_s": null}}}, "structure": {"cell": {"a": 7.308, "b": 4.106, "c": 7.242}, "sites": [["La", "2a", 0, 0, 0], ["Np", "2b", 0.5, 0, 0.3468], ["F", "2a", 0, 0, 0.6691], ["F", "2b", 0.5, 0, 0.6765], ["F", "4c", 0.1713, 0, 0.3379], ["F", "4c", 0.3314, 0, 0.006]], "relaxed_in": "r²SCAN+U (U = 1 eV on Np)", "starting_structure": "a calculated one, made by putting other elements into a structure from the Materials Project or the Crystallography Open Database and relaxing it with the learned potential PET-OMat"}, "ground_state": {"method": "r²SCAN+U", "program": "dft", "energy_above_hull_meV_per_atom": 47, "magnetic_order": "ferromagnetic", "kind_of_order_is_decided_in_this_method": false}, "notes_on_the_results": {"notes": ["At Np the calculation gives a quadrupole coupling eQVzz of +17.87 mm/s, from Vzz = +9.14 along c (towards a neighbouring F) and η = 0.78, with Vzz in 10²¹ V/m².", "No quadrupole coupling is given as a value, since the f shell may be partly filled, and this calculation can't be relied on for which of its orbitals are filled.", "No hyperfine field is given, since at Np it usually comes mostly from the 5f electrons' orbital moment, which needs spin–orbit coupling.", "The remaining notes are on the crystal's structure and ground state.", "The magnetic order is undecided, since the lowest states are too close to rank with confidence.", "The electrons with a U may settle in several states, and this is the lowest that a search found in this cell. An order of f orbitals can distort a crystal far more here than it really does."]}, "run_times": {"this_property": ["r²SCAN single point, 2 runs (8 atoms, spin-polarised): 33 s (108 k-points) and 73 s (405 k-points) on 4 vCPUs (Intel Xeon).", "r²SCAN single point with electric field gradients (8 atoms, 405 k-points, spin-polarised, 800 eV cutoff): 2.9 min on 4 vCPUs (Intel Xeon).", "Together these used 19 vCPU-minutes."]}}